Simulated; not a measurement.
{"formula": "Ba2Ce(CO3)3F", "space_group": "P2_1/m", "property": "band gap and magnetic moments under pressure", "method": {"name": "r²SCAN+U (U = 1 eV on Ce), from cells of slightly less and more volume with the shape and atoms relaxed, at 0 K", "program": "dft", "known_error": "In our tests of r²SCAN on nine mostly stiff crystals without moments, the gap's dE/d ln V was on average 1.0 eV from the measured one and its dE/dP 7 meV per GPa, though a soft crystal's error per GPa can be many times that, and those tests say nothing of a magnet's slopes."}, "notes": ["The remaining notes are on the crystal's structure and ground state.", "In our tests on UO₂, CeO₂ and CeF₃, the gap in r²SCAN+U was about 1 to 3 eV too narrow (against the measured gaps in Chen and Kaltsoyannis, J. Phys. Chem. C 126, 11426, 2022; Lukens et al., Chemical Science, 2023; and Itoh et al., Journal of Luminescence, 2009).", "r²SCAN+U can choose the wrong magnetic order, or give one to a crystal that really has none."], "caution": "Some of these results are doubtful; see the notes after them.", "values": {"gap_slope_with_pressure_meV_per_GPa": -3.8, "gap_slope_with_log_volume_eV": 0.27, "least_direct_gap_slope_with_log_volume_eV": 0.28, "log_moment_slope_with_log_volume": 0.02, "hydrostatic_bulk_modulus_GPa": 70.7}, "structure": {"cell": {"a": 6.635, "b": 5.103, "c": 13.108, "beta": 102.78}, "sites": [["Ba", "2e", 0.2152, 0.25, 0.4254], ["Ba", "2e", 0.2747, 0.25, 0.0841], ["Ce", "2e", 0.2267, 0.25, 0.7391], ["C", "2e", 0.6679, 0.25, 0.3709], ["C", "2e", 0.7463, 0.25, 0.0729], ["C", "2e", 0.7861, 0.25, 0.7735], ["O", "2e", 0.6103, 0.25, 0.7984], ["O", "2e", 0.8082, 0.25, 0.3159], ["O", "2e", 0.8658, 0.25, 0.0092], ["O", "4f", 0.1206, 0.5336, 0.237], ["O", "4f", 0.3212, 0.5315, 0.8976], ["O", "4f", 0.4017, 0.5302, 0.6049], ["F", "2e", 0.983, 0.25, 0.5718]], "relaxed_in": "r²SCAN+U (U = 1 eV on Ce)", "starting_structure": "a measured one from the Crystallography Open Database"}, "ground_state": {"method": "r²SCAN+U", "program": "dft", "energy_above_hull_meV_per_atom": 0, "band_gap_eV": 2.02, "magnetic_order": "ferromagnetic", "kind_of_order_is_decided_in_this_method": false}, "notes_on_the_results": {"notes": ["With 2% less and more volume (steps of 0.02 in ln V), and the shape and atoms relaxed, in the same magnetic order, the pressure changes by +1.48 and −1.35 GPa, which is a bulk modulus of 70.7 GPa. Each 1% of volume changes a by 0.30%, b by 0.27% and c by 0.38%, and the angles too.", "The r²SCAN+U gap changes by −6 meV when squeezed and by +5 meV when stretched, so dE/d ln V is 0.27 eV and dE/dP is −3.8 meV per GPa.", "The gap stays direct, so the least direct gap has nearly the same slope.", "The integral of the spin density's size, which is 0.07 μB per atom, changes by −0.04% when squeezed and by +0.03% when stretched, so d ln m/d ln V is 0.02. The net moment doesn't change.", "A slope of under 1 eV in the volume is within the method's error, so even its sign is unsure.", "The remaining notes are on the crystal's structure and ground state.", "The magnetic order is undecided, since the lowest states are too close to rank with confidence."]}, "run_times": {"this_property": ["r²SCAN+U relaxation in a fixed cell, 7 runs (32 atoms, 100 k-points, spin-polarised): from 4.6 min (5 steps) to 11 min (10 steps) on 16 vCPUs (AMD EPYC), summing to 59 min.", "r²SCAN+U single point with band energies, 3 runs (32 atoms, 100 k-points, bands at 35 k-points, spin-polarised): 1.8 to 2.3 min each on 16 vCPUs (AMD EPYC), summing to 6.3 min.", "Together these used 17 vCPU-hours."]}}